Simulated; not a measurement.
{"formula": "Rb3Be2F8", "space_group": "R-3m", "property": "orbital make-up of the electronic states", "method": {"name": "r²SCAN, with Löwdin's projections of the states", "program": "our DFT code", "known_error": "In our tests on 61 crystals, our DFT code and VASP agreed within 0.05 eV on a centre and 1 point on a share nine times in ten, but another choice of orbitals often changes a share by 10 to 60% of itself, and typically moves a centre by 0.1 eV, or by 0.3 for an early metal's d and 0.7 for a metal's p."}, "notes": ["Our DFT code projects the states on free atoms' orbitals, made orthogonal by Löwdin's method, and our own script averages over energy, so counts and shares are approximate.", "A shell's centre is the mean energy of the middle 80% of its filled states, over all its element's atoms, and its marks are the means around their 10% and 90% points. Its count includes its share of the bonds, so a formally empty shell has one too.", "What a shell has below the lowest energy that is counted, as in the 2s bands of N, O and F, is left out, so its count can be short.", "Energies are from the Fermi level, and states are counted down to −12 eV, or −17 for Rb 4p. A shell may have gaps between its marks, so its centre is a mean and needn't be a level. Weight in a distant band can pull a mark far out, and the centre too.", "Densities of states are of both spins, and are converged to about 5%, except beside narrow peaks and in dips. Those at the Fermi level are averaged over about 0.1 eV, so beside a steep edge they take in its tail.", "The empty d shell of Rb isn't projected on, though those of Ca, Sr and Ba are. So the other atoms' figures take in part of that weight, and can read up to about a fifth higher than they would beside one of those three.", "The rest of the states lies in shells that aren't named, such as most elements' outer s, or in no orbital, as between the atoms. Most metals' empty p shells aren't projected on, so their neighbours' counts and shares take in part of that weight.", "These states are calculated without spin–orbit coupling, which would split Rb 4p.", "The remaining notes are on the crystal's structure and ground state.", "r²SCAN can give a metal moments that are too large, or that the real one lacks, and can choose the wrong order."], "caution": "The crystal's structure or ground state is in some doubt; see the notes after the results.", "structure": {"cell": {"a": 5.752, "c": 21.385}, "sites": [["Rb", "3a", 0, 0, 0], ["Rb", "6c", 0, 0, 0.2069], ["Be", "6c", 0, 0, 0.4123], ["F", "6c", 0, 0, 0.3397], ["F", "18h", 0.1473, 0.8527, 0.5653]], "relaxed_in": "r²SCAN", "starting_structure": "a calculated one from the Alexandria database"}, "values": {"filled_shells": {"Rb 4p": {"electrons_per_atom": 6.0, "centre_eV": -6.38, "lower_mark_eV": -6.6, "upper_mark_eV": -5.9}, "F 2p": {"electrons_per_atom": 5.6, "centre_eV": -1.25, "lower_mark_eV": -2.7, "upper_mark_eV": -0.3}}, "states_at_the_fermi_level_per_eV_per_atom": 1.01, "mean_states_per_eV_per_atom_in_ranges_from_the_fermi_level": {"−1.5 to 0 eV": 1.55, "−0.3 to 0 eV": 1.11, "0 to 0.3 eV": 0.24, "0 to 1.5 eV": 0.048}, "shares_at_the_fermi_level_percent": {"F 2p": 99, "the rest": 1}, "states_at_the_fermi_level_per_eV_per_atom_of_its_element": {"F 2p": 1.62}}, "ground_state": {"method": "r²SCAN", "program": "our DFT code", "energy_above_hull_meV_per_atom": 48, "magnetic_order": "ferromagnetic", "kind_of_order_is_decided_in_this_method": false}, "notes_on_the_results": {"notes": ["Within 1.5 eV of the Fermi level the density of states, per eV and atom and averaged over about 0.1 eV, is highest (2.42) at −0.50 eV. It stays above half of that from −1.23 to −0.28 eV. Within 1.5 eV of the Fermi level it is lowest (0.000) at the upper end of that range.", "The remaining notes are on the crystal's structure and ground state.", "The magnetic order is undecided, since the lowest states are too close to rank with confidence.", "The crystal's carriers and moments are those of holes in its anions' p bands. A functional without exact exchange spreads such holes too far, and so can a hybrid on the same symmetric structure. A real crystal would probably trap them, on single anions or in bonds between two, and not be a magnetic metal."]}, "run_times": {"this_property": ["Our DFT code, r²SCAN single point with density of states (13 atoms, 8×8×8 k-mesh, 14×14×14 k-mesh for the density of states, spin-polarised): 32 s on 16 vCPUs (AMD EPYC)."]}}